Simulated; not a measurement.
{"formula": "Zn2Ti3O8", "space_group": "P4_332", "property": "surface energy and band edges", "of": {"face": "(1 1 0)", "termination": "half a plane of Ti2O4, with 2 O at 0.19 Å beneath it as cut"}, "method": {"name": "r²SCAN on a slab, with HSE06 for the band edges that are marked so", "program": "dft", "known_error": "In our tests on ten faces, ionisation energies were on average 0.4 eV off in HSE06 and 0.8 in r²SCAN, and up to 1.1 and 1.7 too low (MgO), and seven faces' affinities 0.3 and 0.4 eV off on average, and up to 0.9 and 1.2; the surface energy is untested."}, "notes": ["The band edges are the crystal's own, and leave out the face's states in the gap.", "The cut leaves half of one plane on each side, and a face that ends in a whole plane can have very different values.", "The slab is bare and stoichiometric. A learned potential (PET-OMat) chose its cut and starting positions, from which r²SCAN relaxed it, with its middle held. A reconstruction may have been missed.", "The remaining notes are on the crystal's structure and ground state.", "In a wide-gap oxide of Ti, V, Nb, Ta, Mo or W, the gap in r²SCAN is typically 0 to 15% below the measured edge of absorption, by our tests."], "caution": "Some of these results are doubtful; see the notes after them.", "structure": {"cell": {"a": 8.375}, "sites": [["Zn", "8c", 0.2565, 0.2565, 0.2565], ["Ti", "12d", 0.125, 0.3628, 0.8872], ["O", "8c", 0.3916, 0.3916, 0.3916], ["O", "24e", 0.1071, 0.1397, 0.3911]], "relaxed_in": "r²SCAN", "starting_structure": "a calculated one from the Open Quantum Materials Database", "slab": {"atoms": 156, "thickness_A": 17.8, "surface_cell": {"a": 8.38, "b": 11.84, "gamma": 90.0}}}, "values": {"surface_energy_J_per_m2": 0.76, "ionisation_energy_eV": 8.13, "electron_affinity_eV": 5.0, "ionisation_energy_hse06_eV": 8.98, "electron_affinity_hse06_eV": 4.57, "gap_at_face_eV": 2.95, "filled_surface_states_above_valence_top_eV": 0.18, "tensile_surface_stress_averaged_over_directions_N_per_m": -0.8, "outer_atoms_move_out_from_slab_middle_A": {"O": -0.14, "Ti": -1.16}}, "ground_state": {"method": "r²SCAN", "program": "dft", "energy_above_hull_meV_per_atom": 0, "magnetic_order": "none"}, "notes_on_the_results": {"notes": ["Relaxing forms new Ti–O bonds of 1.80 Å in place of severed ones.", "It moves Ti atoms by up to 2.7 Å, so the values are of a face that has rearranged, and may no longer end as it was cut.", "The cut breaks 8.1 Zn–O (1.95 Å) and 6.0 Ti–O (1.86 to 2.06 Å) bonds per nm², for the two new faces together.", "The remaining notes are on the crystal's structure and ground state.", "Learned potentials relaxed some other structures of this formula and put them higher, and DFT didn't calculate them, so one may still be lower."]}, "run_times": {"this_property": ["The learned potential PET-OMat, first guess at the structure, which DFT may not use (52 atoms): 14 s on 4 vCPUs (AMD EPYC).", "The learned potential PET-OMat, screening and relaxations of candidate slabs, 5 runs: from 10 s (at most 128 atoms) to 8.6 min (at most 200 atoms, 3 faces) on 16 vCPUs (AMD EPYC), summing to 20 min.", "r²SCAN relaxation in a fixed cell, 8 runs (cell with vacuum): from 77 s (104 atoms, 4 k-points, 8 steps) to 3.5 min (260 atoms, 2 k-points, 8 steps) on 16 vCPUs (AMD EPYC), summing to 16 min.", "r²SCAN single point, 12 runs (cell with vacuum): from 31 s (104 atoms, 4 k-points) to 5.5 min (260 atoms, 6 k-points) on 16 vCPUs, summing to 25 min.", "r²SCAN single point, 3 runs (52 atoms): from 16 s (3×3×3 k-mesh) to 73 s (42 k-points) on 4 vCPUs (AMD EPYC), summing to 2.0 min.", "r²SCAN single point with band energies, 4 runs (cell with vacuum): from 4.2 min (156 atoms, 6 k-points, bands at 14 k-points) to 11 min (260 atoms, 6 k-points, bands at 10 k-points) on 16 vCPUs (AMD EPYC), summing to 29 min.", "r²SCAN single point with band energies (52 atoms, 3×3×3 k-mesh, bands at 1 k-point): 15 s on 4 vCPUs (AMD EPYC).", "HSE06 single point with band energies (52 atoms, 3×3×3 k-mesh, bands at 1 k-point): 82 s on 32 vCPUs (AMD EPYC).", "HSE06 single point, 4 runs (cell with vacuum): from 28 min (104 atoms, 4 k-points) to 2.1 h (156 atoms, 2 k-points) on 32 vCPUs (AMD EPYC), summing to 4.7 h.", "Together these used 176 vCPU-hours.", "These runs were for 4 cuts of its faces together."]}}